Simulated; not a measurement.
{"formula": "PaICl6", "space_group": "P-1", "property": "electric field gradients and quadrupole couplings", "method": {"name": "r²SCAN+rVV10", "program": "dft", "known_error": "In our tests on 74 crystals, 83 quadrupole couplings of various elements lay typically 10% from the measured ones, and within 25% four times in five, though small ones can be far off."}, "notes": ["The gradients are for atoms at rest. Vzz is the tensor's principal value of largest size. A coupling is the size of eQVzz/h, for the isotope's tabulated quadrupole moment Q (Stone, IAEA, INDC(NDS)-0833, 2021). A site's number counts its element's sites in the structure's order. The gradients are calculated with harder PAW data than usual, which can change the gradients at elements other than Pa by about a tenth.", "Spin–orbit coupling is left out, which can move the gradients at and beside Pa and I. In our tests it moved some heavy elements' by next to nothing, and Bi's in Bi₂Se₃ by over half.", "The remaining notes are on the crystal's structure and ground state.", "Few compounds of Pa have been made, so a missing competing phase is likelier than usual.", "Where empty 5f levels set the gap, that in r²SCAN+rVV10 can be far narrower than a hybrid functional's, and we haven't tested it against measurement.", "With spin–orbit coupling a gap in r²SCAN+rVV10 is usually too narrow, so it needn't be nearer the real one than the gap without."], "caution": "Some of these results are doubtful; see the notes after them.", "structure": {"cell": {"a": 6.445, "b": 7.121, "c": 7.023, "alpha": 62.14, "beta": 63.75, "gamma": 78.93}, "sites": [["Pa", "1a", 0, 0, 0], ["I", "1e", 0.5, 0.5, 0], ["Cl", "2i", 0.2134, 0.3447, 0.6963], ["Cl", "2i", 0.2181, 0.9393, 0.2427], ["Cl", "2i", 0.3088, 0.7998, 0.7493]], "relaxed_in": "r²SCAN+rVV10", "starting_structure": "a calculated one from the Alexandria database"}, "values": {"sites": {"Pa": {"Vzz_1e21_V_per_m2": 30.2, "asymmetry": 0.04, "Vzz_axis": "at 81° to its shortest bond (to Cl)"}, "I": {"Vzz_1e21_V_per_m2": 207, "asymmetry": 0.03, "isotope": "127I", "quadrupole_coupling_size_MHz": 3437, "highest_NQR_line_MHz": 1031}, "Cl1": {"Vzz_1e21_V_per_m2": 3.32, "asymmetry": 0.91, "isotope": "35Cl", "quadrupole_coupling_size_MHz": 6.55, "highest_NQR_line_MHz": 3.7}, "Cl2": {"Vzz_1e21_V_per_m2": 3.45, "asymmetry": 0.97, "isotope": "35Cl", "quadrupole_coupling_size_MHz": 6.82, "highest_NQR_line_MHz": 3.91}, "Cl3": {"Vzz_1e21_V_per_m2": 17.0, "asymmetry": 0.49, "isotope": "35Cl", "quadrupole_coupling_size_MHz": 33.6, "highest_NQR_line_MHz": 17.5}}}, "ground_state": {"method": "r²SCAN+rVV10", "program": "dft", "energy_above_hull_meV_per_atom": 32, "magnetic_order": "none"}, "notes_on_the_results": {"notes": ["Where the asymmetry is near 1, Vzz's sign and axis say little."]}, "run_times": {"this_property": ["r²SCAN+rVV10 single point with electric field gradients (8 atoms, 180 k-points, 800 eV cutoff): 2.0 min on 16 vCPUs (Intel Xeon)."]}}